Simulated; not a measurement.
{"formula": "C6H4CuNO2", "space_group": "Fdd2", "property": "effective masses", "method": {"name": "r²SCAN+rVV10 without spin–orbit coupling or phonons, as the bare bands' conductivity masses, averaged over each edge's carriers at 300 K", "program": "The DFT code and BoltzTraP2 26.3.1"}, "notes": ["A carrier's mass is the harmonic mean over directions.", "The distance to the next band is the least at one k-point, among the states within 0.1 eV of the edge.", "A density-of-states mass gives the effective density of states at 300 K, and can lie under the conductivity mass where a band isn't parabolic.", "Values are capped at 50 mₑ. A heavier mass is only rough, and the interpolation's noise can make it far too light.", "The remaining notes are on the crystal's structure and ground state.", "r²SCAN binds monovalent Cu in oxides too weakly against divalent Cu and the metal, by about 0.1 eV for each Cu atom in our test against measurement. So it makes Cu₂O unstable against CuO and Cu, though the real one is stable.", "r²SCAN+rVV10 puts Cu's and Ag's filled d levels too high, so such a compound's gap is typically 0.6 to 1.1 eV too narrow, and can close."], "caution": "Some of these results are doubtful; see the notes after them.", "structure": {"cell": {"a": 12.194, "b": 26.51, "c": 7.177}, "sites": [["N", "16b", 0.0821, 0.0677, 0], ["H", "16b", 0.0466, 0.111, 0.2319], ["H", "16b", 0.045, 0.1925, 0.0601], ["H", "16b", 0.1165, 0.0309, 0.7508], ["H", "16b", 0.1176, 0.1087, 0.5618], ["Cu", "16b", 0.1043, 0.009, 0.1356], ["C", "16b", 0.0622, 0.1124, 0.0836], ["C", "16b", 0.0621, 0.1575, 0.9872], ["C", "16b", 0.0838, 0.1571, 0.7964], ["C", "16b", 0.0863, 0.2052, 0.6872], ["C", "16b", 0.0999, 0.0672, 0.8147], ["C", "16b", 0.1018, 0.1108, 0.7099], ["O", "16b", 0.0508, 0.2448, 0.7581], ["O", "16b", 0.1237, 0.4508, 0.7728]], "relaxed_in": "r²SCAN+rVV10", "starting_structure": "a measured one from the Crystallography Open Database"}, "values": {"electron_mass_mₑ": 2.9, "electron_masses_by_direction_mₑ": {"along b": 2.1, "along a": 3.1, "along c": 4.0}, "electron_density_of_states_mass_mₑ": 2.4, "effective_density_of_conduction_states_at_300_K_per_cm3": 9.6e+19, "conduction_bottom_at": "Γ", "distance_to_the_next_conduction_band_eV": 0.0, "hole_mass_mₑ": 4.9, "hole_masses_by_direction_mₑ": {"along a": 2.1, "along c": 7.1, "along b": "over 50"}, "hole_density_of_states_mass_mₑ": 6.2, "effective_density_of_valence_states_at_300_K_per_cm3": 3.8e+20, "valence_top_at": "Γ", "distance_to_the_next_valence_band_eV": 0.0}, "ground_state": {"method": "r²SCAN+rVV10", "program": "dft", "energy_above_hull_meV_per_atom": 247, "magnetic_order": "none"}, "notes_on_the_results": {"notes": ["Holes, whose edge lies at Γ: 2.14 mₑ along a, 7.08 along c and 130 along b, with a harmonic mean of 4.87. Their density-of-states mass, with all bands and valleys, is 6.17 mₑ. At the edge's own wavevector, the next band lies 0.02 eV lower. Among the states within 0.1 eV of the edge, that vertical distance falls to zero.", "The gap of these bands, 1.11 eV, is well under HSE06's with spin–orbit coupling, 2.19, so their edges may be other states than the real ones, or have other shapes.", "The remaining notes are on the crystal's structure and ground state.", "Its volume ends 6% smaller than in the measured structure from which it began."], "on_the_method": {"known_error": "We have no test on bands as narrow as its holes', whose masses depend strongly on the functional, and whose real carriers often hop as small polarons."}}, "run_times": {"this_property": ["r²SCAN+rVV10 single point with band energies, 5 runs (56 atoms, 15 k-points): from 21 s (bands at 27 k-points) to 3.5 min (bands at 320 k-points) on 16 vCPUs (AMD EPYC), summing to 9.5 min.", "BoltzTraP2, band interpolation and Boltzmann transport (56 atoms, 6 bands, 229 irreducible k-points): 4 s on 4 vCPUs (AMD EPYC).", "Together these used 2.5 vCPU-hours."]}}